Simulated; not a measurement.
{"formula": "Ca2Pt3AlGe4", "space_group": "P-4m2", "property": "electric field gradients and quadrupole couplings", "method": {"name": "r²SCAN", "program": "dft", "known_error": "These runs use's own PAW data, which differ from the ground state's."}, "notes": ["The gradients are for atoms at rest. Vzz is the tensor's principal value of largest size. A coupling is the size of eQVzz/h, for the isotope's tabulated quadrupole moment Q (Stone, IAEA, INDC(NDS)-0833, 2021). A site's number counts its element's sites in the structure's order.", "Spin–orbit coupling is left out, which can move the gradients at and beside Pt. In our tests it moved some heavy elements' by next to nothing, and Bi's in Bi₂Se₃ by over half."], "caution": "Some of these results are doubtful; see the notes after them.", "values": {"sites": {"Ca": {"Vzz_1e21_V_per_m2": 1.42, "asymmetry": 0.1, "isotope": "43Ca", "quadrupole_coupling_size_MHz": 1.4, "highest_NQR_line_MHz": 0.3}, "Pt1": {"Vzz_1e21_V_per_m2": -6.19, "asymmetry": 0.0, "Vzz_axis": "along c"}, "Pt2": {"Vzz_1e21_V_per_m2": -11.7, "asymmetry": 0.07, "Vzz_axis": "along c (towards a neighbouring Ge)"}, "Al": {"Vzz_1e21_V_per_m2": -1.4, "asymmetry": 0.0, "isotope": "27Al", "quadrupole_coupling_size_MHz": 4.98, "highest_NQR_line_MHz": 1.49}, "Ge1": {"Vzz_1e21_V_per_m2": -6.73, "asymmetry": 0.0, "isotope": "73Ge", "quadrupole_coupling_size_MHz": 31.9, "highest_NQR_line_MHz": 5.32}, "Ge2": {"Vzz_1e21_V_per_m2": -5.39, "asymmetry": 0.0, "isotope": "73Ge", "quadrupole_coupling_size_MHz": 25.5, "highest_NQR_line_MHz": 4.26}, "Ge3": {"Vzz_1e21_V_per_m2": 2.05, "asymmetry": 0.01, "isotope": "73Ge", "quadrupole_coupling_size_MHz": 9.74, "highest_NQR_line_MHz": 1.62}}}, "structure": {"cell": {"a": 4.175, "c": 10.776}, "sites": [["Ca", "2g", 0, 0.5, 0.2504], ["Pt", "1a", 0, 0, 0], ["Pt", "2g", 0, 0.5, 0.6282], ["Al", "1b", 0.5, 0.5, 0], ["Ge", "1c", 0.5, 0.5, 0.5], ["Ge", "1d", 0, 0, 0.5], ["Ge", "2g", 0, 0.5, 0.8572]], "relaxed_in": "r²SCAN", "starting_structure": "a calculated one from the Alexandria database"}, "ground_state": {"method": "r²SCAN", "program": "dft", "energy_above_hull_meV_per_atom": 84, "magnetic_order": "none"}, "notes_on_the_results": {"notes": ["By Löwdin's projections in the DFT code, Pt1's d orbitals hold 9.04 electrons, and dxy + dx²−y² − (dxz + dyz)/2 − dz² is +0.03, with z along the axis of Vzz; Pt2's d orbitals hold 8.99 electrons, and dxy + dx²−y² − (dxz + dyz)/2 − dz² is −0.02, with z along the axis of Vzz. These counts move charge from anions to cations, so they compare only between sites with like neighbours, and to about 0.03 electron. A positive imbalance makes Vzz more positive, but uneven p orbitals, which aren't counted, often outweigh it.", "The gradient at Pt1 and Pt2 is what is left of large parts that cancel.", "At Ca, Al, Ge1, Ge2 and Ge3, a coarser mesh of k-points may change the gradient by up to a quarter, or by 0.04 × 10²¹ V/m² where it is small.", "We haven't compared a gradient at Pt1 and Pt2 with measurement, so the known error doesn't cover it."]}, "run_times": {"this_property": ["r²SCAN single point with electric field gradients (10 atoms, 2,250 k-points): 1.9 min on 4 vCPUs (Intel Xeon).", "r²SCAN single point with electric field gradients on a coarser k-mesh as a check (10 atoms, 968 k-points): 91 s on 4 vCPUs (Intel Xeon).", "r²SCAN single point (10 atoms, 486 k-points): 68 s on 4 vCPUs (Intel Xeon).", "Together these used 18 vCPU-minutes."]}}